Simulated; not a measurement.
{"formula": "BaPtGe2Si", "space_group": "I4mm", "property": "band gap", "method": {"name": "HSE06, without phonons or spin–orbit coupling", "program": "dft", "known_error": "In our tests HSE06 closed several narrow gaps, of up to 0.3 eV, and an optical one of 0.75 eV. A zero can also be false where the real crystal has a lower symmetry."}, "structure": {"cell": {"a": 4.554, "c": 10.095}, "sites": [["Ba", "2a", 0, 0, 0], ["Pt", "2a", 0, 0, 0.3597], ["Ge", "4b", 0, 0.5, 0.2445], ["Si", "2a", 0, 0, 0.6015]], "relaxed_in": "r²SCAN", "starting_structure": "a calculated one from the Open Quantum Materials Database"}, "values": {"band_gap_eV": 0.0, "band_gap_with_spin_orbit_eV": null}, "ground_state": {"method": "r²SCAN", "program": "dft", "energy_above_hull_meV_per_atom": 54, "band_gap_eV": 0.0, "band_gap_with_spin_orbit_eV": 0.0, "magnetic_order": "none"}, "notes_on_the_results": {"notes": ["HSE06 with spin–orbit coupling wasn't run, since so plain a metal would have no gap with it either."]}, "run_times": {"this_property": ["HSE06 single point with band energies (5 atoms, 147 k-points, bands at 6 k-points): 16 s on 16 vCPUs (AMD EPYC)."]}}